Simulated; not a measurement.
{"subject": "Ge with Se on 0.781% of the Ge sites (3.4×10²⁰ cm⁻³)", "series": ["Dopants on 0.781% of the Ge sites of Ge (3.4×10²⁰ cm⁻³)", "Se in Ge"], "host": {"name": "Ge", "space_group": "Fd-3m", "conventional_vectors_ang": {"a": [5.676, 0.0, 0.0], "b": [0.0, 5.676, 0.0], "c": [0.0, 0.0, 5.676]}, "about": "Its lattice was relaxed beforehand in our DFT code, with r²SCAN. Its conduction edge is taken at L, whose valleys hold nearly all of its electrons, though at this lattice most of these methods put the valley at Γ a little lower.", "conduction_edge_at": "L", "valence_edge_at": "Γ"}, "cell": {"about": "One neutral dopant in a periodic cell with the undoped lattice, so the dopants form an ordered array, all of them substitutional, with no pairs, clusters or compensating defects. It doesn't show whether so much can be dissolved, or how much of it would be active in a real sample. In particular, one neutral dopant can't form a negative DX centre by taking another's electron.", "formula": "Ge127Se", "nearest_dopants_apart_ang": 16.1, "vectors_ang": [[0.0, 11.353, 11.353], [11.353, 0.0, 11.353], [11.353, 11.353, 0.0]]}, "structure": {"method": "r²SCAN in VASP 6.6.1 (our patched build), on a k-mesh of 3×3×3, through Γ, with our own optimiser. PBEsol first relaxed 6 starts with no symmetry in a cell of 64 atoms: the dopant on its site, with its neighbours moved out or in, with a bond broken in either of two ways, and shaken. r²SCAN then relaxed the lowest few there, each with the symmetry that it nearly had, and the best once more with no symmetry and a bond stretched. The lowest, and up to three others that might be lower at this concentration, were then relaxed in this cell. A form with less symmetry is taken only if it's lower by about 0.03 eV. In r²SCAN, a dopant whose valence differs from the replaced atom's began with a moment, and unless one is given lost it, or was lower without it. A hybrid's own relaxation, which wasn't run, might trap a carrier that this leaves free.", "known_error": "The search can miss a lower form for a dopant with two or more spare electrons. ", "site": "Ge site, beside 4 Ge", "point_group": "-43m", "keeps_the_site's_symmetry": true, "dopant's_move_ang": 0.0, "bonds_ang": ["Ge 2.614", "Ge 2.614", "Ge 2.614", "Ge 2.614"], "the_replaced_atom's_bonds_ang": ["Ge 2.458", "Ge 2.458", "Ge 2.458", "Ge 2.458"], "atoms_near_the_dopant_ang": ["Se 0.000 0.000 0.000", "Ge -1.509 1.509 1.509", "Ge 1.509 -1.509 1.509", "Ge -1.509 -1.509 -1.510", "Ge 1.509 1.509 -1.509", "Ge 2.857 2.856 0.018", "Ge -2.857 -2.857 0.018", "Ge 2.857 0.018 2.857", "Ge -0.018 -2.857 2.857", "Ge -2.857 0.018 -2.857", "Ge -0.018 2.856 -2.857", "Ge 0.018 2.856 2.857", "Ge -2.857 -0.018 2.857", "Ge -2.857 2.857 -0.018", "Ge 0.018 -2.857 -2.857", "Ge 2.857 -0.018 -2.857", "Ge 2.857 -2.857 -0.018"]}, "lattice_strain": {"method": "r²SCAN in VASP 6.6.1 (our patched build): the doped cell's stress, less the undoped cell's and corrected for the plane waves' cutoff and the forces left on its atoms, over the host's stiffness. This is the strain that would free the cell, to first order, averaged over the dopant's orientations. It includes the free carriers' own effect. The bands below are at the undoped lattice, and the gap's further change is the undoped host's under this strain, in r²SCAN.", "known_error": "Against measured lattices, for 17 dopants in Si, Ge, diamond, GaAs, GaSb and two oxides, the median error in the strain over the dopants' density was 0.25 Å³, or 9%, with every sign right, which passed our check. In those oxides, Nb's in SrTiO₃ was 1% too large, and Sn's in In₂O₃ 37% too small. It has no layered host. ", "mean_linear_strain_percent": 0.155, "linear_strain_over_the_dopants'_density_ang3": 4.55, "gap's_further_change_eV": -0.016}, "bands": {"method": "Each method is a self-consistent run in VASP 6.6.1 (our patched build) on the structure above, with a Gaussian smearing of 0.08 eV and no spin–orbit coupling. Our own script unfolds its orbitals by projecting them on the host's Bloch states. A doped cell's band edge is where most of the weight of the host's edge state has gone, so the dopant's own states may lie in the gap beyond it. Where the dopant splits degenerate states, an edge or valley is the mean of those that fold onto one k-point of the cell. Changes are from the same cell with no dopant, and an edge's own shift is against the mean potential at the cores of the host's atoms beyond the dopant's neighbours. A share on an atom is that of the weight within all the atoms' spheres. Carriers count as free where over half of their orbital (or 35%, if that gives a whole number of them) lies on the host's few states nearest the edge, or nearly all on its nearest dozen, and the edge itself holds some. Two filled orbitals that share one such state evenly count as one. The plane waves reach 330 eV, with the PAW files Ge_GW and Se_GW. Levels are from the doped cell's valence edge, and their ranges are over the k-points that were run. The dopant's own are the states with over a quarter of their weight on it, within the energies that were looked at. For these levels, an edge that isn't well defined is taken as the undoped cell's, aligned by the potential at the cores, or, in a cell with no free carriers or partly filled band, as its lowest empty level, if that is higher.", "known_error": "Which of a dopant's carriers are bound, and its own levels, weren't checked against measurements, and one dopant in a cell can't be a mixture of charge states. Mo on 6.25% of In₂O₃'s In sites has no free electrons here in HSE06, though measured Mo-doped films have 2 to 5×10²⁰ cm⁻³. In our tests on F in ZnO and Al in Si, a cutoff of 620 eV with finer grids moved the meta-GGAs' change of gap, Fermi level and mass by at most 1%. For Al in 54 atoms of Si, a finer k-mesh moved HSE06's by 3%, 1% and under 1%. The array's shape matters. For 147 dopants in two shapes of cell, scaled to one concentration, r²SCAN's change of gap differed by a median of 0.012 eV (28% of it), and for one in ten by over 0.04 eV, or more than its own size.", "r²SCAN, a meta-GGA": {"k_mesh": "5×5×5, through Γ", "spin": "It was started with a moment, and lost it.", "outcome": "The dopant mixes so strongly with the host's conduction band that its electrons are neither clearly free nor clearly bound, so they are given no number, Fermi level or mass.", "undoped_gap_eV": 0.448, "gap_change_eV": -0.025, "conduction_edge": {"shift_eV": -0.077, "weight_kept_percent": 90, "on_the_dopant_percent": 1.2, "split_between": [{"shift_eV": -0.548, "weight_percent": 10}, {"shift_eV": -0.017, "weight_percent": 74}, {"shift_eV": 0.214, "weight_percent": 9}]}, "valence_edge": {"shift_eV": -0.052, "weight_kept_percent": 97, "on_the_dopant_percent": 0.9}, "next_valleys": [{"band": "conduction", "at": "Γ", "from_the_edge_when_undoped_eV": -0.062, "change_eV": -0.011}, {"band": "conduction", "at": "0.81 of the way from Γ to X", "from_the_edge_when_undoped_eV": 0.346, "change_eV": null}], "notes": ["It may also have a state with a moment, as another method does. Their energies weren't compared.", "In this method the undoped conduction band has another state 0.06 eV further into the gap than the edge that is followed, and so a narrower gap than is given."]}, "TASK, a meta-GGA made for band gaps": {"k_mesh": "5×5×5, through Γ", "spin": "It was started with a moment, and lost it.", "outcome": "The dopant mixes so strongly with the host's conduction band that its electrons are neither clearly free nor clearly bound, so they are given no number, Fermi level or mass.", "undoped_gap_eV": 0.785, "gap_change_eV": -0.031, "conduction_edge": {"shift_eV": -0.086, "weight_kept_percent": 89, "on_the_dopant_percent": 1.3, "split_between": [{"shift_eV": -0.619, "weight_percent": 9}, {"shift_eV": -0.019, "weight_percent": 74}, {"shift_eV": 0.207, "weight_percent": 9}]}, "valence_edge": {"shift_eV": -0.055, "weight_kept_percent": 98, "on_the_dopant_percent": 0.9}, "next_valleys": [{"band": "conduction", "at": "Γ", "from_the_edge_when_undoped_eV": -0.077, "change_eV": -0.006}, {"band": "conduction", "at": "0.81 of the way from Γ to X", "from_the_edge_when_undoped_eV": 0.439, "change_eV": 0.099}], "notes": ["It may also have a state with a moment, as another method does. Their energies weren't compared.", "In this method the undoped conduction band has another state 0.08 eV further into the gap than the edge that is followed, and so a narrower gap than is given."]}, "LAK, a meta-GGA made for gaps and bonding": {"k_mesh": "5×5×5, through Γ", "spin": "It was started with a moment, and the array's moments are all parallel. An edge's level is the two spins' mean.", "outcome": "The dopant mixes so strongly with the host's conduction band that its electrons are neither clearly free nor clearly bound, so they are given no number, Fermi level or mass.", "undoped_gap_eV": 0.754, "conduction_edge": {"note": "It isn't well defined, since the dopant spreads its weight over levels that lie well apart.", "split_in_the_majority_spin_between": [{"shift_eV": -0.618, "weight_percent": 9}, {"shift_eV": -0.017, "weight_percent": 81}, {"shift_eV": 0.199, "weight_percent": 9}]}, "valence_edge": {"shift_eV": -0.049, "weight_kept_percent": 98, "on_the_dopant_percent": 0.8, "minority_spin_over_majority_eV": 0.0}, "next_valleys": [{"band": "conduction", "at": "Γ", "from_the_edge_when_undoped_eV": 0.032, "change_eV": null}, {"band": "conduction", "at": "0.81 of the way from Γ to X", "from_the_edge_when_undoped_eV": 0.3, "change_eV": null}], "impurity_bands_in_the_gap": [{"spin": "majority", "mean_eV": 0.68, "range_eV": [0.18, 0.86], "filled_percent": 95, "on_the_dopant_percent": 12, "on_its_neighbours_percent": 40, "can_hold_electrons": 1}, {"spin": "minority", "mean_eV": 0.73, "range_eV": [0.23, 0.92], "filled_percent": 84, "on_the_dopant_percent": 11, "on_its_neighbours_percent": 38, "can_hold_electrons": 1}], "energies_looked_at_eV": [-1.0, 2.5]}, "no_result": {"HSE06": "It wasn't run in this cell."}}, "run_times": ["PBEsol relaxation of a doped cell in VASP, 6 runs (64 atoms): 188 to 449 s each on 8 vCPUs (AMD EPYC, Intel Xeon).", "r²SCAN relaxation of a doped cell in VASP, 2 runs (64 atoms): 435 to 480 s each on 16 vCPUs (AMD EPYC).", "r²SCAN relaxation of a doped cell in VASP, 3 runs (64 to 128 atoms): 644 to 839 s each on 32 vCPUs (AMD EPYC).", "r²SCAN bands of the doped cell in VASP, 2 runs (128 atoms): 774 to 2,807 s each on 32 vCPUs (AMD EPYC).", "r²SCAN stress of the doped cell in VASP (128 atoms): 8,677 s on 32 vCPUs (AMD EPYC).", "r²SCAN stress of the undoped cell in VASP (128 atoms): 1,614 s on 32 vCPUs (Intel Xeon).", "r²SCAN bands of the undoped cell in VASP (128 atoms): 1,245 s on 32 vCPUs (Intel Xeon).", "TASK bands of the doped cell in VASP (128 atoms): 1,919 s on 32 vCPUs (Intel Xeon).", "TASK bands of the undoped cell in VASP (128 atoms): 1,408 s on 32 vCPUs (AMD EPYC).", "LAK bands of the doped cell in VASP (128 atoms): 4,699 s on 32 vCPUs (AMD EPYC).", "LAK bands of the undoped cell in VASP (128 atoms): 1,302 s on 32 vCPUs (AMD EPYC)."]}